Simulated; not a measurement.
{"title": "GeH₂(g) → GeH₂*, at the two atoms of one dimer (bare Ge and bare Ge) on otherwise Cl-covered Si(001)-2×1", "sort": "addition to dangling bonds", "process": "epitaxy on Si from the vapour, or its doping, pretreatment or contamination", "equation": "GeH₂(g) → GeH₂*", "surface": "Cl-covered Si(001)-2×1: rows of dimers, eight to a cell. Each dangling bond bears Cl, except at the reacting site. The site is the two atoms of one dimer (Ge and Ge), which are bare. What it costs to uncover a site isn't counted. In the equation, * marks a group on the surface.", "molecules": ["germylene"], "series": [{"series": "addition to dangling bonds, as the reaction changes (crystal: Si; face: (001)-2×1; cover of the other sites: Cl; at the two atoms of one dimer (bare Ge and bare Ge))", "what_changes": "the reaction", "here": "GeH₂(g) → GeH₂*"}, {"series": "addition to dangling bonds, as the cover of the other sites changes (reaction: GeH₂(g) → GeH₂*; crystal: Si; face: (001)-2×1; at the two atoms of one dimer (bare Ge and bare Ge))", "what_changes": "the cover of the other sites", "here": "Cl"}, {"series": "addition to dangling bonds, as the site's atoms change (reaction: GeH₂(g) → GeH₂*; crystal: Si; face: (001)-2×1; cover of the other sites: Cl; site: the two atoms of one dimer)", "what_changes": "the site's atoms", "here": "at the two atoms of one dimer (bare Ge and bare Ge)"}], "method": {"slab": "The slab has 7 atomic layers, and was built at the bulk's r²SCAN+rVV10 lattice constants. Its lowest two layers are held, as is the underside's ending of H. The top's reconstruction and cover were chosen, and weren't tested against others. For this record DFT relaxed all but the 64 held atoms of the slab's 158 (Ge₂Si₁₁₀H₃₂Cl₁₄), in a periodic cell of 15.37 by 15.37 Å at 90° (2.36 nm²) that is 27.5 Å high.", "dft": "Plane-wave PAW DFT in our DFT code, with a cutoff of 510 eV (around which the plane waves fade out), the single k-point (0.25, 0.25), Gaussian smearing of 0.02 eV and a dipole correction. Each gas is one molecule in a box, at the same cutoff. Structures were converged on r²SCAN+rVV10's own forces, to 0.03 eV/Å unless a doubt says otherwise, by our optimiser, in which a learned potential only chooses the next point. Each energy is then a single point with a search for lower electronic states, magnetic ones included. The values in HSE06-D3(BJ), rev-vdW-DF2, RPBE and ωB97M-V are such single points on r²SCAN+rVV10's structures, and not those methods' own minima or saddles. RPBE has no dispersion term, so can put a state that dispersion binds, as it does a large adsorbed molecule, far too high.", "search": "Paths were searched with the potential PET-MAD (PET-MAD-S 1.6, learned from r²SCAN without spin), with D3(BJ) added. From 1 choice of reacting atoms it relaxed 97 poses with the bonds half made, tried to climb from 3 of them to saddles, and drove the bonds from 10 other starts, and found 11 paths, repeats included. One of the lowest paths was then tried in DFT. A lower path, or another reaction altogether, may exist. Any barrier between the gas and the path's start wasn't searched for in DFT.", "clusters": "A value “on a cluster” is the slab's in ωB97M-V, plus the named method's less ωB97M-V's on H14Ge3Si7, which is cut from each structure around the reacting atoms, with H on its 12 cut bonds. A gas is its own cluster. Those runs are our DFT code's, all-electron and scalar-relativistic, with the functionals in x2c-TZVPPall with added diffuse functions, and with no counterpoise correction. CCSD(T) is on restricted Hartree–Fock orbitals, with a frozen core and frozen natural orbitals, in x2c-TZVPPall, and MP2 adds the step to x2c-QZVPPall with diffuse functions, without extrapolating. Whatever the cluster leaves out, such as most of a molecule's binding by dispersion, stays the hybrid's. As a test of the cut, the change from r²SCAN+rVV10 to ωB97M-V in the reaction energy differs by 0.03 eV between cluster and slab, or 1% of that value.", "zero_point_terms": "They are harmonic, from the vibrations of 9 atoms at and around the reacting bonds, with all the others held. Each is for r²SCAN+rVV10's own states, and needn't suit a method whose value is between others."}, "known_errors": ["This sort of step missed our check against measurements. Against the measured activation energy of acetylene's sticking on Si(001), with zero-point terms added and the lowest of our mechanisms, r²SCAN+rVV10 was 0.50 eV too low (311% of its size). On the same structures the error was 0.48 eV (302%) in HSE06-D3(BJ), 0.41 eV (255%) in rev-vdW-DF2, 0.01 eV (6%) in RPBE. An apparent activation energy of sticking is only a rough measure of the saddle's energy from the gas.", "In 94 random steps of this kind, a second search with two to four times the tries found a path more than 0.1 eV lower, or one with no barrier, in 6, where barriers averaged 1.0 eV. Six slower ones hadn't ended, and neither search can find a mechanism that wasn't among its routes.", "On our structures, mostly of non-metals, VASP's single points repeated 133 of r²SCAN+rVV10's barriers to 0.008 eV on average (1% of their mean size), and 159 reaction energies to 0.012 eV (1%). A finer k-mesh moved such values by under 0.01 eV on average (under 1%), and by 0.17 eV at most.", "Energies are electronic ones, extrapolated to no smearing, with no zero-point, thermal or entropy terms and no spin–orbit coupling. They hold for this slab and coverage, and the slab's size wasn't varied for this case."], "reacting_bonds": {"site_and_mechanism": "the Ge atom bridges the two sites", "bonds_to_form": ["Ge159–Ge11", "Ge159–Ge12"]}, "outcome": "No barrier was found along this path. DFT followed it downhill to the reacted state. It starts 0.41 eV below the reactants apart, with the gas's nearest atom 3.6 Å from one of the surface's.", "values": [{"quantity": "barrier from the path's start to its end", "definition": "No saddle was found, in r²SCAN+rVV10. The other methods didn't test that.", "eV": {"r²SCAN+rVV10": 0.0}}, {"quantity": "reaction energy", "definition": "The energy of the path's end less that of the reactants apart. It's negative where the step releases energy. The product is the minimum in which this path ends, and may not be the lowest.", "eV": {"r²SCAN+rVV10": -2.94, "CCSD(T) on a cluster": -2.83, "HSE06-D3(BJ)": -2.88, "rev-vdW-DF2": -2.41, "RPBE": -1.89, "ωB97M-V": -2.63}, "agreement": "The slab's 4 methods with dispersion agree on the sign, and span 0.53 eV, or 18% of r²SCAN+rVV10's value. RPBE, without dispersion, has the same sign as r²SCAN+rVV10.", "zero_point_term_to_add_eV": {"r²SCAN+rVV10": 0.15}}], "states": {"about": "All of these are r²SCAN+rVV10's, unless a key names another method. An atom's number is its place in the cell, and a bonded neighbour is any atom within about 1.3 times the sum of the covalent radii, which at a saddle can be a mere contact. Energies count from the surface before the step, with any arriving gas far away. Stiff vibrations are the harmonic ones above 1300 cm⁻¹, of the atoms around the reacting bonds alone. Bader's charges are left out where their basins were doubtful, and on a slab with covalent bonds between like atoms, where their signs can mislead. Löwdin's are on another scale, and are too positive by the electrons that their orbitals miss, as their mean shows. A slab's gap and edges are those of the whole thin slab at its k-points, surface states and underside included, so they aren't the material's own. Those points omit Γ, so they can overstate even the slab's gap, and serve only to compare states. Where a molecule has no bound empty level, its LUMO is a state of its box. The dipole is the whole cell's, and is positive where its positive end is on top.", "in_order": [{"state": "the surface before the step", "is": "a minimum", "bonded_neighbours_Å": {"Ge11": "Si27 2.48, Si23 2.48, Ge12 2.48", "Ge12": "Si28 2.38, Si24 2.39, Ge11 2.48"}, "loewdin_charges_e": {"Ge11": -0.08, "Ge12": 0.21, "mean of all atoms": 0.04}, "gap_eV": {"r²SCAN+rVV10": 1.22, "HSE06-D3(BJ)": 1.66}, "band_edges_from_the_vacuum_eV": {"r²SCAN+rVV10": {"highest_filled": -6.21, "lowest_empty": -4.99}, "HSE06-D3(BJ)": {"highest_filled": -6.49, "lowest_empty": -4.83}}, "dipole_e_Å": -1.11}, {"state": "the arriving gas", "is": "a molecule of GeH₂", "stiff_vibrations_per_cm": [1905, 1916], "bonded_neighbours_Å": {"Ge159": "H160 1.59, H161 1.59"}, "loewdin_charges_e": {"Ge159": 0.25, "mean of all atoms": 0.04}, "homo_lumo_gap_eV": {"r²SCAN+rVV10": 2.47, "HSE06-D3(BJ)": 3.18}}, {"state": "the path's start", "is": "no minimum, but the point from which DFT's free relaxation began, as the potential's search placed it", "energy_eV": -0.41, "lengths_Å": {"Ge159–Ge11": 3.8, "Ge159–Ge12": 4.1}}, {"state": "the path's end", "is": "a minimum", "energy_eV": -2.94, "lengths_Å": {"Ge159–Ge11": 2.41, "Ge159–Ge12": 2.41}, "stiff_vibrations_per_cm": [2127, 2168], "bonded_neighbours_Å": {"Ge11": "Si23 2.37, Si27 2.37, Ge159 2.41, Ge12 2.65", "Ge12": "Si28 2.37, Si24 2.37, Ge159 2.41, Ge11 2.65", "Ge159": "H160 1.52, H161 1.52, Ge12 2.41, Ge11 2.41"}, "loewdin_charges_e": {"Ge11": -0.09, "Ge12": -0.09, "Ge159": 0.32, "mean of all atoms": 0.04}, "gap_eV": {"r²SCAN+rVV10": 1.51, "HSE06-D3(BJ)": 1.87}, "dipole_e_Å": -0.89}]}, "structures": {"about": "Positions in Å of the reacting groups and the atoms that hold them, with the vacuum along +z. The slab is periodic in its plane, so two bonded atoms may be printed a cell apart. The minima and saddles are r²SCAN+rVV10's.", "the path's start": "Ge11 8.14 7.68 15.49; Ge12 10.52 7.69 14.75; Si23 7.79 5.84 13.85; Si24 11.46 5.72 13.78; Si27 7.79 9.53 13.86; Si28 11.46 9.65 13.78; Ge159 9.97 7.51 18.81; H160 9.35 6.11 19.21; H161 8.88 8.33 19.60", "the path's end": "Ge11 8.28 7.69 15.02; Ge12 10.93 7.69 15.01; Si23 7.79 5.73 13.77; Si24 11.43 5.73 13.77; Si27 7.79 9.64 13.77; Si28 11.43 9.65 13.77; Ge159 9.62 7.68 17.02; H160 9.61 6.39 17.82; H161 9.61 8.97 17.83"}, "run_times": ["relaxations with the learned potential PET-MAD and D3(BJ) (158 atoms): 41 s on 8 vCPUs (Intel Xeon).", "search for the step's paths with the learned potential PET-MAD and D3(BJ) (161 atoms): 3,162 s on 16 vCPUs (AMD EPYC).", "r²SCAN+rVV10 relaxation in our DFT code, with the learned potential PET-MAD choosing the steps (158 atoms): 252 s on 16 vCPUs (Intel Xeon).", "r²SCAN+rVV10 single point in our DFT code, with a search for lower electronic states, 3 runs (158 to 161 atoms): 111 to 211 s each on 16 vCPUs (AMD EPYC, Intel Xeon).", "r²SCAN+rVV10 relaxation of a molecule in our DFT code, with the learned potential PET-MAD choosing the steps (3 atoms): 18 s on 8 vCPUs (AMD EPYC).", "r²SCAN+rVV10 single point of a molecule in our DFT code, with a search for lower electronic states (3 atoms): 21 s on 8 vCPUs (AMD EPYC).", "r²SCAN+rVV10 search for saddles and their ends in our DFT code, with the learned potential PET-MAD choosing the steps (161 atoms): 258 s on 16 vCPUs (AMD EPYC).", "rev-vdW-DF2 single point of a molecule in our DFT code, with a search for lower electronic states (3 atoms): 18 s on 8 vCPUs (AMD EPYC).", "RPBE single point of a molecule in our DFT code, with a search for lower electronic states (3 atoms): 14 s on 8 vCPUs (AMD EPYC).", "HSE06-D3(BJ) single point of a molecule in our DFT code, with a search for lower electronic states (3 atoms): 18 s on 8 vCPUs (AMD EPYC).", "ωB97M-V single point of a molecule in our DFT code, with a search for lower electronic states (3 atoms): 42 s on 8 vCPUs (AMD EPYC).", "rev-vdW-DF2 single point in our DFT code, with a search for lower electronic states, 2 runs (158 to 161 atoms): 144 to 224 s each on 16 vCPUs (Intel Xeon).", "RPBE single point in our DFT code, with a search for lower electronic states, 2 runs (158 to 161 atoms): 213 to 229 s each on 16 vCPUs (Intel Xeon).", "HSE06-D3(BJ) single point in our DFT code, with a search for lower electronic states, 2 runs (158 to 161 atoms): 552 to 1,042 s each on 16 vCPUs (AMD EPYC, Intel Xeon).", "ωB97M-V single point in our DFT code, with a search for lower electronic states (158 atoms): 88 s on one H100.", "a run of our DFT code that needed more memory (161 atoms): 1,191 s on 16 vCPUs (Intel Xeon).", "ωB97M-V single point in our DFT code, with a search for lower electronic states (161 atoms): 1,840 s on 32 vCPUs (Intel Xeon).", "r²SCAN+rVV10 force constants by finite differences in our DFT code, 2 runs (158 to 161 atoms): 1,034 to 2,184 s each on 16 vCPUs (Intel Xeon).", "r²SCAN+rVV10 force constants by finite differences in our DFT code (3 atoms): 59 s on 8 vCPUs (Intel Xeon).", "single points of a molecule or a capped cluster in HSE06-D3(BJ), ωB97M-V, r²SCAN+rVV10, in a triple-zeta basis, in our DFT code, 3 runs (3 to 24 atoms): 6 to 103 s each on 8 vCPUs (Intel Xeon).", "CCSD(T) of a molecule or a capped cluster in a triple-zeta basis, with MP2 in a quadruple-zeta one, in our DFT code, 2 runs (21 to 24 atoms): 150 to 263 s each on 32 vCPUs (AMD EPYC, Intel Xeon).", "CCSD(T) of a molecule or a capped cluster in a triple-zeta basis, with MP2 in a quadruple-zeta one, in our DFT code (3 atoms): 8 s on 8 vCPUs (Intel Xeon)."]}